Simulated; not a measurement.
{"formula": "TiRhPdGa", "space_group": "I-4m2", "property": "Bader charges", "method": {"name": "r²SCAN, with Bader's analysis of the density", "program": "our DFT code", "known_error": "In our tests on over 100 crystals, our DFT code's and VASP's mean charges of an element differed by 0.01 e in the median, and by about 0.3 e at most, in perchlorates, where our DFT code's match a calculation with all the electrons."}, "notes": ["A Bader charge is not an oxidation state: in a salt it's usually smaller, and in an alloy it also counts how the atoms share the space.", "Our own script averages the atoms' charges, and gives any maximum of the density on a bond between two like atoms of a non-metal or metalloid to those atoms.", "Electrons between the atoms, as in an electride, count as an atom's unless the density has a maximum there."], "structure": {"cell": {"a": 3.984, "c": 7.246}, "sites": [["Ti", "2a", 0, 0, 0], ["Rh", "2c", 0, 0.5, 0.25], ["Pd", "2d", 0, 0.5, 0.75], ["Ga", "2b", 0, 0, 0.5]], "relaxed_in": "r²SCAN", "starting_structure": "a calculated one from the Alexandria database"}, "values": {"mean_charges_e": {"Ti": 1.49, "Rh": -0.93, "Pd": -0.79, "Ga": 0.23}, "mean_basin_volumes_Å3": {"Ti": 9.4, "Rh": 18.0, "Pd": 17.1, "Ga": 12.9}}, "ground_state": {"method": "r²SCAN", "program": "our DFT code", "energy_above_hull_meV_per_atom": 6, "magnetic_order": "none"}, "run_times": {"this_property": ["Our DFT code, r²SCAN single point with Bader charges (4 atoms, 3,888 k-points): 30 s on 4 vCPUs (AMD EPYC)."]}}